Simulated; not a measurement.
{"formula": "Cs5ClF4", "space_group": "C2/m", "property": "spin–orbit splittings at the band edges", "method": {"name": "r²SCAN with spin–orbit coupling", "program": "dft", "known_error": "In our tests on 11 semiconductors with no atom heavier than tellurium, r²SCAN's split-off energies were typically 5% under the measured ones (in Carrier and Wei, arXiv:cond-mat/0403409), while its gaps are usually too narrow, and its spin splittings have had only one test against measurement (Sakano et al., arXiv:1205.3005)."}, "notes": ["The bands, and so the gap, were made self-consistent with spin–orbit coupling, with no atom moved.", "The crystal has an inversion, which with time reversal keeps every level twofold, so no band's spins are split.", "The remaining notes are on the crystal's structure and ground state.", "The gap of a halide in r²SCAN+rVV10 is typically 25 to 35% too narrow, by our tests."], "values": {"r²SCAN_gap_without_the_coupling_eV": 5.95, "r²SCAN_gap_with_the_coupling_eV": 5.93, "valence_top_at": "Γ", "conduction_bottom_at": "Γ", "valence_split_off_energy_eV": 0.11, "valence_spin_splitting_meV": 0, "valence_spin_splitting_coefficient_α_eV_Å": 0, "conduction_spin_splitting_meV": 0, "conduction_spin_splitting_coefficient_α_eV_Å": 0}, "structure": {"cell": {"a": 14.308, "b": 4.309, "c": 10.768, "beta": 119.44}, "sites": [["Cs", "2a", 0, 0, 0], ["Cs", "4i", 0.2076, 0, 0.8233], ["Cs", "4i", 0.3838, 0, 0.6205], ["Cl", "2c", 0, 0, 0.5], ["F", "4i", 0.2044, 0, 0.2847], ["F", "4i", 0.4089, 0, 0.1028]], "relaxed_in": "r²SCAN+rVV10", "starting_structure": "a calculated one from the Alexandria database"}, "ground_state": {"method": "r²SCAN+rVV10", "program": "dft", "energy_above_hull_meV_per_atom": 34, "magnetic_order": "none"}, "notes_on_the_results": {"notes": ["Without the coupling, the valence edge at Γ has three levels within 212 meV. With it, the second pair of levels there lies 160 meV lower than the first, and the third 259 meV lower. That fits one threefold level which the crystal field has split, with a split-off energy of 114 meV, though the levels' orbitals weren't examined.", "Without the coupling, the conduction edge isn't a threefold level that lies clear of the other bands, so it gets no split-off energy."]}, "run_times": {"this_property": ["r²SCAN single point, 2 runs (10 atoms): 11 s (36 k-points) and 25 s (144 k-points) on 4 vCPUs (Intel Xeon).", "r²SCAN single point with band energies (10 atoms, 36 k-points, bands at 86 k-points): 9 s on 16 vCPUs (Intel Xeon).", "r²SCAN single point with band energies (10 atoms, 36 k-points, bands at 20 k-points): 14 s on 4 vCPUs (Intel Xeon).", "r²SCAN+SOC single point with band energies (10 atoms, 36 k-points, with a search for the band edges over many further k-points): 13 s on 16 vCPUs (Intel Xeon).", "Together these used 9.2 vCPU-minutes."]}}